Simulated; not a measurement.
{"formula": "Ni3Pt12Zn", "space_group": "P4/mmm", "property": "electric field gradients and quadrupole couplings", "method": {"name": "r²SCAN", "program": "dft", "known_error": "These runs use the DFT code's usual PAW data, as the ground state did."}, "notes": ["The gradients are for atoms at rest. Vzz is the tensor's principal value of largest size. A coupling is the size of eQVzz/h, for the isotope's tabulated quadrupole moment Q (Stone, IAEA, INDC(NDS)-0833, 2021). A site's number counts its element's sites in the structure's order.", "Spin–orbit coupling is left out, which can move the gradients at and beside Pt. In our tests it moved some heavy elements' by next to nothing, and Bi's in Bi₂Se₃ by over half.", "The gradients are those of the magnetic state, whose order, uneven filling of the orbitals or slight distortion can give a site a gradient or an asymmetry that the structure's symmetry forbids. Where it makes a site's atoms differ, the largest is given. An NQR line leaves out the hyperfine field of that order, which would split it.", "The remaining notes are on the crystal's structure and ground state.", "r²SCAN can give a metal moments that are too large, or that the real one lacks, and can choose the wrong order."], "caution": "Some of these results are doubtful; see the notes after them.", "structure": {"cell": {"a": 3.862, "c": 15.448}, "sites": [["Ni", "1a", 0, 0, 0], ["Ni", "2g", 0, 0, 0.248], ["Pt", "1c", 0.5, 0.5, 0], ["Pt", "1d", 0.5, 0.5, 0.5], ["Pt", "2h", 0.5, 0.5, 0.2486], ["Pt", "4i", 0, 0.5, 0.1242], ["Pt", "4i", 0, 0.5, 0.3726], ["Zn", "1b", 0, 0, 0.5]], "relaxed_in": "r²SCAN", "starting_structure": "a calculated one from the Alexandria database"}, "values": {"sites": {"Ni1": {"Vzz_1e21_V_per_m2": null}, "Ni2": {"Vzz_1e21_V_per_m2": null}, "Pt1": {"Vzz_1e21_V_per_m2": -2.72, "asymmetry": 0.0, "Vzz_axis": "along c"}, "Pt2": {"Vzz_1e21_V_per_m2": -8.27, "asymmetry": 0.0, "Vzz_axis": "along c"}, "Pt3": {"Vzz_1e21_V_per_m2": -3.49, "asymmetry": 0.0, "Vzz_axis": "along c"}, "Pt4": {"Vzz_1e21_V_per_m2": -2.68, "asymmetry": 0.32, "Vzz_axis": "at right angles to c"}, "Pt5": {"Vzz_1e21_V_per_m2": -6.45, "asymmetry": 0.03, "Vzz_axis": "at right angles to c"}, "Zn": {"Vzz_1e21_V_per_m2": 0.08, "asymmetry": 0.0, "isotope": "67Zn", "quadrupole_coupling_size_MHz": 0.244, "highest_NQR_line_MHz": 0.073}}}, "ground_state": {"method": "r²SCAN", "program": "dft", "energy_above_hull_meV_per_atom": 15, "magnetic_order": "antiferromagnetic"}, "notes_on_the_results": {"notes": ["In 10²¹ V/m², Vzz comes out as +0.21 (asymmetry 0.00) at Ni1 and +3.28 (asymmetry 0.00) at Ni2. That isn't given as a value, since it changes much with the k-points.", "At Pt1, a coarser mesh of k-points changes the gradient by 12%.", "At Pt4, a coarser mesh of k-points changes the gradient by 12%.", "By Löwdin's projections in the DFT code, Pt2's d orbitals hold 9.07 electrons, and dxy + dx²−y² − (dxz + dyz)/2 − dz² is +0.12, with z along the axis of Vzz; Pt3's d orbitals hold 8.97 electrons, and dxy + dx²−y² − (dxz + dyz)/2 − dz² is +0.09, with z along the axis of Vzz; Pt5's d orbitals hold 9.01 electrons, and dxy + dx²−y² − (dxz + dyz)/2 − dz² is +0.10, with z along the axis of Vzz. These counts move charge from anions to cations, so they compare only between sites with like neighbours, and to about 0.03 electron. A positive imbalance makes Vzz more positive, but uneven p orbitals, which aren't counted, often outweigh it.", "The gradient at Pt1, Pt2, Pt3, Pt4 and Pt5 is what is left of large parts that cancel.", "At Zn, a coarser mesh of k-points may change the gradient by up to a quarter, or by 0.04 × 10²¹ V/m² where it is small.", "We haven't compared a gradient at Pt1, Pt2, Pt3, Pt4 and Pt5 with measurement, so the known error doesn't cover it."]}, "run_times": {"this_property": ["r²SCAN single point with electric field gradients (32 atoms, 256 k-points, spin-polarised): 5.5 min on 16 vCPUs (Intel Xeon).", "r²SCAN single point with electric field gradients on a coarser k-mesh as a check (32 atoms, 128 k-points, spin-polarised): 4.0 min on 16 vCPUs (Intel Xeon).", "r²SCAN single point (32 atoms, 576 k-points, spin-polarised): 5.8 min on 16 vCPUs (Intel Xeon).", "Together these used 4.1 vCPU-hours."]}}